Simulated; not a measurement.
{"formula": "Ge5Si11", "space_group": "P1", "property": "point defect", "of": {"defect": "Si vacancy", "site": ["Si", "1a", 0.9958, 0.4991, 0.4983]}, "method": {"name": "r²SCAN supercell at one k-point, searched from several starting structures in PBEsol, corrected for its size, and set against HSE06's band edges", "program": "VASP 6.6.1, with our DFT code for the band edges and the permittivity, and pydefect 0.10.1 for the correction", "known_error": "This sort of defect wasn't checked systematically, but donors' levels deeper than 0.1 eV were 0.4 eV from measured ones on average, and anion vacancies' 0.6 eV; formation energies were 0.5 eV off for Schottky and Frenkel pairs, nearly all in halides, and a like calculation of neutral oxygen vacancies was 0.8 eV off."}, "notes": ["Charges from +2 to −2 were calculated, in a supercell of 64 atoms whose images lie 10.3 Å apart. There, at one mean-value k-point, away from Γ, VASP relaxed 19 defect structures with PBEsol, and then, with r²SCAN, the best at each charge that the defect held. A relaxation stops, often at its first step in the second functional, once it is predicted to gain under 4 meV more in the first or 8 meV in the second, and that gain is counted. One that runs out of steps may have up to 50 meV left. The size correction (after Kumagai and Oba) uses a static permittivity of 12.6 to 12.7 by axis. Of three sites it is on the one that is lowest at a charge of 0, by 0.40 and 0.43 eV in PBEsol. Its other charges were started only there, and on another site its levels may differ. Of the 22 sites that Si has, only three were calculated."], "caution": "Some of these results are doubtful; see the notes after them.", "structure": {"cell": {"a": 6.746, "b": 10.303, "c": 10.304, "alpha": 81.78, "beta": 83.73, "gamma": 70.9}, "sites": [["Ge", "1a", 0, 0, 0], ["Ge", "1a", 0.0012, 0.2508, 0.2502], ["Ge", "1a", 0.0026, 0.8747, 0.3741], ["Ge", "1a", 0.3693, 0.6746, 0.7389], ["Ge", "1a", 0.3714, 0.4253, 0.4812], ["Ge", "1a", 0.3719, 0.0438, 0.6136], ["Ge", "1a", 0.4946, 0.4347, 0.6924], ["Ge", "1a", 0.5025, 0.1852, 0.4356], ["Ge", "1a", 0.8723, 0.7317, 0.5513], ["Ge", "1a", 0.8784, 0.3564, 0.674], ["Si", "1a", 0.0007, 0.6251, 0.1264], ["Si", "1a", 0.0001, 0.375, 0.8794], ["Si", "1a", 0.3711, 0.2931, 0.8656], ["Si", "1a", 0.3738, 0.547, 0.1103], ["Si", "1a", 0.3793, 0.17, 0.2312], ["Si", "1a", 0.3799, 0.7965, 0.3584], ["Si", "1a", 0.379, 0.9192, 0.9876], ["Si", "1a", 0.4967, 0.8105, 0.562], ["Si", "1a", 0.4994, 0.3132, 0.0637], ["Si", "1a", 0.4984, 0.0608, 0.8182], ["Si", "1a", 0.5018, 0.9369, 0.188], ["Si", "1a", 0.502, 0.5654, 0.3093], ["Si", "1a", 0.5016, 0.6868, 0.9424], ["Si", "1a", 0.8707, 0.2367, 0.0467], ["Si", "1a", 0.8692, 0.9836, 0.7971], ["Si", "1a", 0.8729, 0.8577, 0.1716], ["Si", "1a", 0.8732, 0.4874, 0.2966], ["Si", "1a", 0.874, 0.608, 0.9261], ["Si", "1a", 0.878, 0.1089, 0.4239], ["Si", "1a", 0.9922, 0.7503, 0.7564], ["Si", "1a", 0.9958, 0.4991, 0.4983], ["Si", "1a", 0.9956, 0.1209, 0.6269]], "relaxed_in": "r²SCAN", "starting_structure": "a calculated one from the Open Quantum Materials Database"}, "values": {"host_band_gap_eV": 1.08, "stable_charges": [0, -1], "further_charges_may_be_stable": true, "transition_levels": [{"charges": "0/-1", "above_valence_band_eV": 0.82, "below_conduction_band_eV": 0.26}], "formation_energy_with_fermi_level_at_valence_band_top_eV": {"+2": 3.38, "+1": 3.14, "0": 3.13, "-1": 3.95}, "formation_energy_with_fermi_level_in_mid_gap_eV": 3.13, "growth_for_these_energies": {"favours_the_defect": "most", "chemical_potentials_from_elements_at_0_K_eV": {"Si": 0.0}, "in_equilibrium_with": ["the phases into which the crystal would decompose, in its place", "elemental Ge"]}, "unpaired_electrons": {"0": 0, "-1": 1}}, "ground_state": {"method": "r²SCAN", "program": "our DFT code", "energy_above_hull_meV_per_atom": 7, "magnetic_order": "none"}, "notes_on_the_results": {"notes": ["Aligned by the mean electrostatic potential, HSE06's valence-band top lies 0.22 eV below r²SCAN's, and its conduction-band bottom 0.11 eV above r²SCAN's, whose gap is 0.75 eV with the supercell's settings. Unless it is said below, a deep level stays put while those edges move, so its depth changes by that edge's shift.", "No positive state was found to be stable in the gap (though the crossing (+1/0) lies only 0.01 eV inside the valence band). At a charge of −1 the electron has a wide orbital made of the band's own states, so that electron's energy is counted from the conduction-band bottom, and moves with it from r²SCAN to HSE06.", "At a charge of 0, its nearest Si (at first 2.35 Å away) moves about 0.25 Å inwards, and its 3 nearest Ge (at first 2.39 Å away) move by 0.3 to 0.5 Å inwards. At a charge of −1, with one unpaired electron and 40% of the atoms' spin on two Ge and one Si, its nearest Si (at first 2.35 Å away) moves about 0.25 Å inwards, and its 3 nearest Ge (at first 2.39 Å away) move by 0.3 to 0.5 Å inwards.", "At a charge of +2 it or the atoms near it can rearrange, but the best such structure that was found misses being stable by 0.24 eV where it comes nearest: its nearest Si (at first 2.35 Å away) moves about 0.1 Å inwards, and its 3 nearest Ge (at first 2.39 Å away) move by up to 0.4 Å inwards.", "These energies put the crystal 7 meV per atom above its competing phases of other formulas, which is within the functional's error, so it is taken as level with them, which narrows the chemical potentials' range or fixes them.", "The following capture's numbers are only for information, and aren't settled, since a carrier has a wide orbital, which so small a cell confines. At a charge of −1 the defect can capture a hole from the valence-band top, which frees 0.82 eV. The atoms then move, by 1.9 amu^½ Å in mass-weighted distance, and give 0.07 eV to phonons, so the emission peaks at 0.75 eV. They relax too little within the cell for the phonons' energy to be told from noise, but by a classical estimate the band is 0.14 eV wide at half its height at 300 K. As it came, that energy is 23 meV, for a Huang–Rhys factor of 3.1, which is only for information. The two states' parabolas cross 2.0 eV up, which is the classical barrier to capture without light. Any error in HSE06's gap passes into these energies.", "These further numbers aren't settled. A state at a charge of −2 isn't counted, since a carrier is too loosely held for this method to be trusted on its energy. If it is counted, then by r²SCAN's own states, at +2, +1, 0, −1 and −2, (−1/−2) lies 0.03 eV below the conduction-band bottom. A carrier in a wide orbital is counted from its band edge there, and moves with it from r²SCAN to HSE06. The energy of so spread an electron depends on the cell. At its one k-point, the perfect crystal's lowest empty level lies 0.01 eV above the conduction-band bottom.", "At a charge of +1, where it isn't stable, the last carriers may be the band's own, which only so small a cell holds near the defect.", "The remaining notes are on the crystal's structure and ground state.", "At its size, the gap in r²SCAN is typically 20 to 40% too narrow, by our tests, and can be under half the real one."]}, "run_times": {"this_property": ["Our DFT code, r²SCAN single point (32 atoms, 18 k-points): 14 s on 16 vCPUs (AMD EPYC).", "Our DFT code, HSE06 single point with band energies (32 atoms, 16 k-points, bands at 7 k-points): 7.6 min on 32 vCPUs (AMD EPYC).", "Our DFT code, r²SCAN single point with band energies (32 atoms, 32 k-points, bands at 4 k-points): 20 s on 16 vCPUs (AMD EPYC).", "Our DFT code, r²SCAN DFPT Γ-point phonons, permittivity and Born charges with their ground state (32 atoms, 40 k-points, 105-point k-mesh for the density and further k-points of its own for the field's response): 24 min on 16 vCPUs (AMD EPYC).", "pydefect, finite-size charge corrections, 18 runs: 2 to 4 s each on 4 vCPUs, summing to 48 s.", "Its runs, timed or not, include those on the perfect crystal, and any on an element, but not those behind its hull of competing phases."]}}